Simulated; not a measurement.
{"formula": "Ba3Cu2Ga2", "space_group": "C2/m", "property": "optical response and colour of a metal", "method": {"name": "r²SCAN", "program": "dft", "known_error": "In our tests on 21 metals, its reflectance near 633 nm missed the measured one by 4 percentage points in the median, but by 19 to 28 in copper, TiN and AuAl₂, and in an earlier test by 38 in VN."}, "notes": ["The spectrum is that of independent particles, without local fields or spin–orbit coupling. The free electrons' damping isn't calculated, but taken as 0.1 eV. The transitions between bands are smeared by 0.1 eV, and their lifetimes, which would smooth peaks and dips, are left out.", "A reflectance is a flat surface's at normal incidence, and the colour is that of its mirror reflection in daylight. They and ε are means over polarisations. The film is free-standing and has that mean ε, and the sunlight is AM1.5G. The sphere is far smaller than the wavelength, and a value for a range is a mean over photon energy.", "r²SCAN puts the filled d bands of Cu too high, so any transitions from them begin too low, in a true metal by some tenths of an eV.", "The lowest plasmon is taken as the first energy at which ε₁ rises through zero with an ε₂ under 2, or under 5 if that zero is sharp. The strongest peak of energy loss can lie far higher. Over 8 eV ε₁ often grazes zero, so the plasmon can be many eV wide, and another zero could have counted. Its energy hasn't been tested against measurement."], "values": {"unscreened_plasma_energy_of_free_electrons_eV": 2.15, "least_unscreened_plasma_energy_over_polarisations_eV": 1.79, "polarisation_of_plasmon_and_onset": "in the direction in which the crystal conducts best", "lowest_plasmon_eV": 9.38, "interband_onset_eV": null, "reflectance_percent": {"450 nm": 44, "550 nm": 53, "633 nm": 56, "650 nm": 56}, "permittivity_at_633_nm": {"ε1": -5.0, "ε2": 15}, "interband_ε2": {"0.5 eV": 46, "0.75 eV": 36, "1 eV": 28, "1.25 eV": 25, "1.5 eV": 19, "2 eV": 14, "3 eV": 6.1, "5 eV": 4.2}, "plasmonic_quality_−ε1/ε2_at_633_nm": 0.34, "colour_CIELAB": {"L*": 78, "a*": 1, "b*": 10, "C*": 10}, "sunlight_absorbed_by_an_opaque_piece_percent": 46, "daylight_through_a_10_nm_film_percent": 40, "width_of_hyperbolic_range_eV": 0.0, "absorption_of_a_small_sphere_in_water_um2_per_um3": {"400 to 700 nm": 29, "700 to 1350 nm": 6.2}, "mean_interband_ε2_from_800_to_2500_nm": 30}, "structure": {"cell": {"a": 11.614, "b": 4.97, "c": 8.018, "beta": 112.02}, "sites": [["Ba", "2a", 0, 0, 0], ["Ba", "4i", 0.1984, 0, 0.6527], ["Cu", "4i", 0.3036, 0, 0.0774], ["Ga", "4i", 0.4992, 0, 0.654]], "relaxed_in": "r²SCAN", "starting_structure": "a calculated one from the Alexandria database"}, "ground_state": {"method": "r²SCAN", "program": "dft", "energy_above_hull_meV_per_atom": 88, "magnetic_order": "none"}, "notes_on_the_results": {"notes": ["The free electrons' plasma energy is 2.15 eV (2.6 nearly perpendicular to the ab plane, 2.0 along b and 1.8 at 9° from a). The plasmon is given for light polarised in the direction in which the crystal conducts best. That polarisation's ε₁ first rises through zero at 0.49 eV, but with an ε₂ of 82 that is too damped to count as a plasmon. The lowest zero that is sharp, or has little loss, is the plasmon at 9.38 eV.", "Up to 8 eV, the mean ε₂ of the transitions between bands has a local peak of 7.0 at 4.1 eV. For light polarised in the direction in which the crystal conducts best, the ε₂ of the transitions between bands is already over 1 at 0.3 eV, the lowest energy that is looked at, so no onset is given. A clear window, in which it stays under 1 just above the plasmon, is looked for only where the plasmon lies under 5 eV.", "At 633 nm, by axis, ε is −12 + 15i at 42° from c, −1.7 + 17i at 20° from a and −1.2 + 11i along b. Depending on the polarisation, the reflectance runs from 47 to 68%, a contrast of 22 points by the unrounded values.", "The absorption of a small sphere of it in water has no strong, clear peak between 0.5 and 5 eV, but rises to 105 μm² per μm³ by 5 eV. The sphere's plasmon needs ε₁ near −3.5 and a small ε₂.", "From 0.3 eV, the lowest energy that is looked at, to 1.83 eV, ε₁ is negative for one polarisation and positive for another, and that is the widest of several such stretches. But to count as hyperbolic it has to be larger in size than ε₂ in both, and no such range is 0.05 eV wide. Within that stretch it comes nearest at 1.17 eV, where ε is −15 + 35i at 38° from c and 11 + 25i at 16° from a."]}, "run_times": {"this_property": ["r²SCAN single point with independent-particle optics (7 atoms, 288 k-points, 122 bands, k·p interpolation between the k-points): 64 s on 4 vCPUs (AMD EPYC)."]}}